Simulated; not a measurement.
{"property": "hyperfine couplings of a paramagnetic defect, as ESR and ENDOR would see them", "host": "zircon, ZrSiO₄", "formula": "ZrSiO4", "defect": "F on a site of O next to P on a site of Si", "symbol": "F_O–P_Si", "charge": 1, "spin_S": "1/2", "method": "Every coupling is calculated by DFT, and not measured, in the plane-wave PAW program VASP 6.6.1 (a patched build), with the tensors as in Szász, Hornos, Marsman and Gali (Phys. Rev. B 88, 075202). Each is under its method's name: the screened hybrid HSE06; DD-PBE0, an unscreened hybrid with a share of 1/ε∞ = 0.257 of exact exchange (with ε∞ from r²SCAN in our DFT code); the meta-GGA r²SCAN; or the GGA PBEsol. With less exact exchange a trapped carrier tends to spread further. The cell has 180 sites, on r²SCAN's lattice from our DFT code, with the Γ point alone, a cutoff of 400 eV and the PAW files F, O, P_GW, Si_GW and Zr_sv_GW. The starting structure and the spin came from an earlier search over sites, shapes and spins, in r²SCAN and HSE06 in our DFT code. HSE06 relaxed it at that spin, aiming at forces under 0.05 eV/Å. Each method was then made self-consistent at that one structure and spin, from HSE06's orbitals. The contact term includes VASP's perturbative term for the core's polarisation at F and O, which VASP finds with a GGA's potential in every method. It leaves out the frozen core's polarisation at P, Si and Zr. The calculation is scalar-relativistic, with no spin–orbit coupling, and so has no g shift and no orbital term. It has no vibrations either. Nuclear spins, moments and abundances are from EasySpin's table, after Stone (IAEA INDC(NDS)-0658 and 0650).", "lab_check": "For nuclei other than transition-metal guests' own, the method passed its check against 73 measured couplings of 45 centres: HSE06's median error in a coupling's size was 7%, with 65 within 30%. DD-PBE0's was 7%, r²SCAN's 10% and PBEsol's 19%. HSE06's median error in 16 measured quadrupole couplings' sizes was 8%, and 58 of 71 centres had the point group of their source's model. Signs weren't checked, and many of the measured values were read from abstracts or from others' tables. Another 8 measured centres have no finished calculation.", "known_error": "In tests in HSE06 on a few centres, the largest coupling of the atom with the most spin changed by up to 7% in a cell twice as large (5 centres, in SiC, AlN, Si₃N₄ and HfO₂), by up to 3% with a higher cutoff and finer grids (9 centres), and by under 1% when relaxed further (10). In the first two of those tests, weaker couplings changed by up to 11% and 6%. All of those were at the Γ point. For five more centres in smaller cells of InGaZnO₄, In₂O₃ and ZnO, three of them at a mean-value point, the higher cutoff and finer grids changed none by over 4%. In narrower gaps the spin reaches further, and the errors are larger: for Se⁺ in Si, in PBEsol, 512 sites on a mesh changed the nearest Si's coupling by about 20%, and a weaker one by over a factor of two. Each PAW file was tested on a few small radicals or free ions, against all-electron X2C in PySCF in the same functional, with the coupling's operator by our own code. Each isotope below has VASP's error in a for the worst test with s-like spin, and for the worst with pure p or d spin, whose a comes from polarisation alone, where there was such a test. Those errors are percentages of the all-electron HSE06 value, and a positive one lies on the side away from zero. With p or d spin, much of r²SCAN's and PBEsol's difference from HSE06 in a is this error in the core's treatment, so b and the atoms' spins compare the functionals more fairly. The field gradients weren't tested in that way. Quadrupole couplings of B, Zn, Ga, Ge and In may be somewhat off. Searching 61 defects again, with three times the random moves, found a lower state at 7 of their 183 stable charges (4%).", "definitions": "Couplings are for H = S·A·I, with the state's whole spin S, and include the sign of the isotope's magnetic moment. The isotropic part a is the contact term. The axial part b is half of the dipolar principal value of largest size, so an axial tensor has a + 2b along its axis and a − b across it. At g = 2, 28.0 MHz splits a line by 1 mT. Vzz is the electric field gradient's principal value of largest size, and η is |Vxx − Vyy|/|Vzz|. In the methods other than HSE06, b and Vzz are from the principal values whose axes lie nearest to HSE06's. An atom's spin is the net spin, in electrons, of all the space that is nearer to it than to any other atom, so a vacancy's is shared among its neighbours. The parts by angular momentum are those within its PAW sphere, which misses much of a diffuse orbital and can take in some of a neighbour's. Places are in Å from the defect's middle. They and the axes are in the Cartesian frame of the primitive cell below. A small v is a vacancy.", "notes": ["In the search this charge was never the lowest, at any Fermi level in the gap, so it would be seen only out of equilibrium, as after light or irradiation.", "A small a of Zr is rough, and wasn't used in finding the point group. The couplings were calculated with VASP's fine grid doubled. "], "structure_in_HSE06": {"in_words": "One P lies 0.90 Å from a 4-fold site of Si, with 3 O at 1.54 Å. One F lies on a 3-fold site of O, with 2 Zr at 2.09 to 2.23 Å, 2 O at 2.40 to 2.46 Å and 1 P at 2.65 Å. Those two atoms are 2.65 Å apart.", "atoms_as_element_x_y_z_spin": ["P 0.00 1.06 0.79 0.50", "F 0.00 -1.06 -0.79 0.00", "O 0.00 1.40 -0.70 0.08", "O 1.19 0.32 1.43 0.09", "O -1.19 0.32 1.43 0.09", "Zr 0.00 -3.12 -1.12 0.00", "Zr 0.00 0.20 -2.63 0.01", "O -0.01 -1.87 -3.05 0.00", "O 0.00 2.34 3.03 0.07", "Si 0.00 3.54 1.91 0.02", "O 1.22 3.57 0.81 0.05", "O -1.22 3.57 0.81 0.05", "O 2.07 0.23 -2.17 0.00", "O -2.07 0.23 -2.17 0.00", "O 1.21 -3.05 0.81 0.00", "O -1.21 -3.05 0.80 0.00", "Zr 0.00 0.21 3.52 0.00", "O 2.09 -3.07 -1.52 0.00"]}, "spin_on_all_atoms_by_element": {"HSE06": {"F": 0.0, "O": 0.45, "P": 0.5, "Si": 0.02, "Zr": 0.03}, "DD-PBE0": {"F": 0.0, "O": 0.45, "P": 0.5, "Si": 0.02, "Zr": 0.03}, "r²SCAN": {"F": 0.0, "O": 0.45, "P": 0.49, "Si": 0.02, "Zr": 0.03}, "PBEsol": {"F": 0.0, "O": 0.47, "P": 0.46, "Si": 0.02, "Zr": 0.05}}, "isotopes": {"³¹P": {"I": "1/2", "γ/2π_MHz/T": 17.251, "natural_abundance_percent": 100.0, "tests_on_radicals": {"with s-like spin": {"all_electron_a_in_HSE06_MHz": 1159, "VASP's_error_percent": {"HSE06": 2, "r²SCAN": -4, "PBEsol": 3}}, "with pure p spin": {"all_electron_a_in_HSE06_MHz": 131, "VASP's_error_percent": {"HSE06": 14, "r²SCAN": -21, "PBEsol": 31}}, "VASP's_error_in_b_in_HSE06_percent": -1}}, "¹⁹F": {"I": "1/2", "γ/2π_MHz/T": 40.078, "natural_abundance_percent": 100.0, "tests_on_radicals": {"with s-like spin": {"all_electron_a_in_HSE06_MHz": 999, "VASP's_error_percent": {"HSE06": -1, "r²SCAN": 7, "PBEsol": 0}}, "with pure p spin": {"all_electron_a_in_HSE06_MHz": 153, "VASP's_error_percent": {"HSE06": 32, "r²SCAN": 205, "PBEsol": 59}}, "VASP's_error_in_b_in_HSE06_percent": 1}}, "¹⁷O": {"I": "5/2", "γ/2π_MHz/T": -5.774, "Q_barn": -0.0256, "natural_abundance_percent": 0.038, "tests_on_radicals": {"with s-like spin": {"all_electron_a_in_HSE06_MHz": -275, "VASP's_error_percent": {"HSE06": 3, "r²SCAN": 15, "PBEsol": 6}}, "with pure p spin": {"all_electron_a_in_HSE06_MHz": -58.8, "VASP's_error_percent": {"HSE06": 5, "r²SCAN": 69, "PBEsol": 19}}, "VASP's_error_in_b_in_HSE06_percent": 2}}, "²⁹Si": {"I": "1/2", "γ/2π_MHz/T": -8.465, "natural_abundance_percent": 4.6832, "tests_on_radicals": {"with s-like spin": {"all_electron_a_in_HSE06_MHz": -416, "VASP's_error_percent": {"HSE06": 1, "r²SCAN": -5, "PBEsol": 2}}, "with pure p spin": {"all_electron_a_in_HSE06_MHz": -145, "VASP's_error_percent": {"HSE06": 3, "r²SCAN": -15, "PBEsol": 8}}, "VASP's_error_in_b_in_HSE06_percent": -1}}, "⁹¹Zr": {"I": "5/2", "γ/2π_MHz/T": -3.975, "Q_barn": -0.176, "natural_abundance_percent": 11.22, "tests_on_radicals": {"with pure d spin": {"all_electron_a_in_HSE06_MHz": 241, "VASP's_error_percent": {"HSE06": 16, "r²SCAN": 58}}, "with s-like spin": {"all_electron_a_in_HSE06_MHz": -255, "VASP's_error_percent": {"HSE06": -12, "r²SCAN": -9, "PBEsol": -10}}, "VASP's_error_in_b_in_HSE06_percent": 0}}}, "about_the_shells": "No symmetry was imposed on the runs. The approximate point group has those of the crystal's operations that keep the nearby atoms within 0.07 Å (0.2 Å in a flexible network, if its bonds match), and the main spins and their couplings within 15%, in HSE06 or on a mesh if one was run. Spins and tensors are averaged over it, since the supercell and its k-point often have less symmetry than the defect. Where they split like nuclei by more than that, the group found is too low. A shell is the nuclei of one element that lie about as far from the defect's middle and whose principal values match within about 5% of the largest, by symmetry or by chance. Its values are their mean, and its place, neighbours and axis are those of one of them. Only the defect's own atoms, those with the most spin and the most strongly coupled are given, and none that lies nearly as close to the defect's image in the next cell. The values are for one frozen structure, whose spin can be gathered on fewer atoms than ESR finds. A real centre that hops or tunnels between like distortions shows their average, and one on another of the host's sites may differ.", "approximate_point_group": "Cs", "shells": [{"nucleus": "³¹P", "count": 1, "role": "the defect's own and the one with the most spin in HSE06", "place_Å": "0.00 1.06 0.79", "neighbours": "3 O at 1.54 Å", "spin_on_each_atom": {"HSE06": 0.498, "DD-PBE0": 0.5, "r²SCAN": 0.494, "PBEsol": 0.455}, "spin_in_its_sphere_in_HSE06": {"s": 0.112, "p": 0.224, "d": 0.048}, "isotropic_a_MHz": {"HSE06": 2423, "DD-PBE0": 2428, "r²SCAN": 2447, "PBEsol": 2296}, "axial_b_MHz": {"HSE06": 172, "DD-PBE0": 173, "r²SCAN": 168, "PBEsol": 149}, "principal_values_in_HSE06_MHz": [2767, 2252, 2249], "axis_of_b_in_HSE06": "0.00 0.93 0.38"}, {"nucleus": "¹⁹F", "count": 1, "role": "the defect's own", "place_Å": "0.00 -1.06 -0.79", "from_the_nearest_atom_with_the_most_spin_Å": 2.65, "neighbours": "2 Zr at 2.09 to 2.23 Å and 1 O at 2.40 Å", "spin_on_each_atom": {"HSE06": 0.0, "DD-PBE0": 0.0, "r²SCAN": 0.001, "PBEsol": 0.001}, "isotropic_a_MHz": {"HSE06": -0.19, "DD-PBE0": -0.19, "r²SCAN": -0.04, "PBEsol": 1.18}, "core's_part_of_a_in_HSE06_MHz": -0.31, "axial_b_MHz": {"HSE06": 2.28, "DD-PBE0": 2.26, "r²SCAN": 2.31, "PBEsol": 2.86}, "principal_values_in_HSE06_MHz": [4.38, -2.6, -2.35], "axis_of_b_in_HSE06": "0.00 0.75 0.66"}, {"nucleus": "¹⁷O", "count": 1, "place_Å": "0.00 1.40 -0.70", "from_the_nearest_atom_with_the_most_spin_Å": 1.54, "neighbours": "1 P at 1.54 Å and 2 Zr at 2.27 to 2.28 Å", "spin_on_each_atom": {"HSE06": 0.085, "DD-PBE0": 0.085, "r²SCAN": 0.083, "PBEsol": 0.083}, "spin_in_its_sphere_in_HSE06": {"s": 0.007, "p": 0.064}, "isotropic_a_MHz": {"HSE06": -57.7, "DD-PBE0": -57.9, "r²SCAN": -61.6, "PBEsol": -56.5}, "core's_part_of_a_in_HSE06_MHz": 10.8, "axial_b_MHz": {"HSE06": -15.3, "DD-PBE0": -15.4, "r²SCAN": -15.2, "PBEsol": -14.0}, "principal_values_in_HSE06_MHz": [-88.3, -43.4, -41.5], "axis_of_b_in_HSE06": "0.00 0.39 0.92", "quadrupole_coupling_eQVzz/h_MHz": {"HSE06": -5.25, "DD-PBE0": -5.27, "r²SCAN": -5.08, "PBEsol": -4.85}, "η_in_HSE06": 0.49}, {"nucleus": "¹⁷O", "count": 2, "place_Å": "-1.19 0.32 1.43", "from_the_nearest_atom_with_the_most_spin_Å": 1.54, "neighbours": "1 P at 1.54 Å and 2 Zr at 2.22 to 2.41 Å", "spin_on_each_atom": {"HSE06": 0.088, "DD-PBE0": 0.088, "r²SCAN": 0.087, "PBEsol": 0.088}, "spin_in_its_sphere_in_HSE06": {"s": 0.004, "p": 0.071}, "isotropic_a_MHz": {"HSE06": -36.3, "DD-PBE0": -36.4, "r²SCAN": -40.3, "PBEsol": -34.2}, "core's_part_of_a_in_HSE06_MHz": 12.5, "axial_b_MHz": {"HSE06": -15.9, "DD-PBE0": -16.0, "r²SCAN": -15.8, "PBEsol": -14.9}, "principal_values_in_HSE06_MHz": [-68.1, -20.6, -20.0], "axis_of_b_in_HSE06": "0.33 0.94 -0.01", "quadrupole_coupling_eQVzz/h_MHz": {"HSE06": -5.26, "DD-PBE0": -5.28, "r²SCAN": -5.12, "PBEsol": -4.83}, "η_in_HSE06": 0.45}, {"nucleus": "¹⁷O", "count": 1, "place_Å": "0.00 2.34 3.03", "from_the_nearest_atom_with_the_most_spin_Å": 2.57, "neighbours": "1 Si at 1.65 Å and 2 Zr at 2.18 to 2.25 Å", "spin_on_each_atom": {"HSE06": 0.066, "DD-PBE0": 0.066, "r²SCAN": 0.066, "PBEsol": 0.068}, "spin_in_its_sphere_in_HSE06": {"s": 0.004, "p": 0.045}, "isotropic_a_MHz": {"HSE06": -35.6, "DD-PBE0": -35.7, "r²SCAN": -38.7, "PBEsol": -32.1}, "core's_part_of_a_in_HSE06_MHz": 7.43, "axial_b_MHz": {"HSE06": -9.95, "DD-PBE0": -9.97, "r²SCAN": -10.1, "PBEsol": -9.55}, "principal_values_in_HSE06_MHz": [-55.5, -25.7, -25.6], "axis_of_b_in_HSE06": "0.00 0.29 0.96", "quadrupole_coupling_eQVzz/h_MHz": {"HSE06": 3.09, "DD-PBE0": 3.07, "r²SCAN": 2.83, "PBEsol": 2.86}, "η_in_HSE06": 0.87}, {"nucleus": "¹⁷O", "count": 2, "place_Å": "1.22 3.57 0.81", "from_the_nearest_atom_with_the_most_spin_Å": 2.79, "neighbours": "1 Si at 1.64 Å and 2 Zr at 2.15 to 2.29 Å", "spin_on_each_atom": {"HSE06": 0.052, "DD-PBE0": 0.052, "r²SCAN": 0.053, "PBEsol": 0.056}, "spin_in_its_sphere_in_HSE06": {"s": 0.003, "p": 0.037}, "isotropic_a_MHz": {"HSE06": -21.7, "DD-PBE0": -21.8, "r²SCAN": -24.1, "PBEsol": -19.7}, "core's_part_of_a_in_HSE06_MHz": 6.18, "axial_b_MHz": {"HSE06": -7.99, "DD-PBE0": -7.99, "r²SCAN": -8.21, "PBEsol": -8.04}, "principal_values_in_HSE06_MHz": [-37.7, -13.8, -13.6], "axis_of_b_in_HSE06": "0.39 0.92 -0.04", "quadrupole_coupling_eQVzz/h_MHz": {"HSE06": -2.67, "DD-PBE0": -2.68, "r²SCAN": -2.5, "PBEsol": -2.36}, "η_in_HSE06": 0.66}, {"nucleus": "²⁹Si", "count": 1, "place_Å": "0.00 3.54 1.91", "from_the_nearest_atom_with_the_most_spin_Å": 2.72, "neighbours": "4 O at 1.63 to 1.65 Å", "spin_on_each_atom": {"HSE06": 0.021, "DD-PBE0": 0.021, "r²SCAN": 0.019, "PBEsol": 0.023}, "spin_in_its_sphere_in_HSE06": {"s": -0.002, "p": -0.003, "d": 0.002}, "isotropic_a_MHz": {"HSE06": 16.4, "DD-PBE0": 16.6, "r²SCAN": 17.4, "PBEsol": 10.6}, "axial_b_MHz": {"HSE06": -0.99, "DD-PBE0": -0.98, "r²SCAN": -0.87, "PBEsol": -1.2}, "principal_values_in_HSE06_MHz": [17.5, 17.3, 14.4], "axis_of_b_in_HSE06": "0.00 0.72 0.69"}, {"nucleus": "⁹¹Zr", "count": 1, "place_Å": "0.00 0.20 -2.63", "from_the_nearest_atom_with_the_most_spin_Å": 3.53, "neighbours": "7 O at 2.11 to 2.27 Å and 1 F at 2.23 Å", "spin_on_each_atom": {"HSE06": 0.013, "DD-PBE0": 0.013, "r²SCAN": 0.015, "PBEsol": 0.018}, "spin_in_its_sphere_in_HSE06": {"s": 0.003, "p": 0.001, "d": 0.009}, "isotropic_a_MHz": {"HSE06": -9.78, "DD-PBE0": -9.82, "r²SCAN": -8.94, "PBEsol": -9.59}, "axial_b_MHz": {"HSE06": -1.94, "DD-PBE0": -1.94, "r²SCAN": -1.92, "PBEsol": -2.23}, "principal_values_in_HSE06_MHz": [-13.7, -7.92, -7.76], "axis_of_b_in_HSE06": "0.00 0.52 0.85", "quadrupole_coupling_eQVzz/h_MHz": {"HSE06": -25.3, "DD-PBE0": -25.4, "r²SCAN": -25.4, "PBEsol": -25.6}, "η_in_HSE06": 0.71}], "agreement_between_methods": {"about": "Each is against HSE06. The overlap is 1 − Σ|s − s′|/Σ(|s| + |s′|) over all atoms, and is 1 where their spins are the same. The counts and the mean are over the shells above that have a principal value of 5 MHz or more in HSE06, and the mean is of the changes' sizes, in the principal value whose axis lies nearest to that of HSE06's largest. DD-PBE0 has nearly HSE06's share of exact exchange in this host, so their agreement is little test.", "DD-PBE0": {"overlap_of_the_atoms'_spins": 1.0, "shells_with_the_same_sign_of_a": "7 of 7", "same_strongest_shell": true, "mean_change_in_the_largest_principal_value_percent": 0}, "r²SCAN": {"overlap_of_the_atoms'_spins": 0.99, "shells_with_the_same_sign_of_a": "7 of 7", "same_strongest_shell": true, "mean_change_in_the_largest_principal_value_percent": 5}, "PBEsol": {"overlap_of_the_atoms'_spins": 0.96, "shells_with_the_same_sign_of_a": "7 of 7", "same_strongest_shell": true, "mean_change_in_the_largest_principal_value_percent": 9}}, "host_crystal": {"space_group": "I4_1/amd", "primitive_cell_Å": ["3.3114 3.3114 2.9940", "-3.3114 -3.3114 2.9940", "3.3114 -3.3114 -2.9940"], "supercell_matrix": [[-3, -2, -2], [2, 0, -1], [0, -1, 2]], "nearest_image_Å": 13.8}, "run_times": ["a rough start in PBEsol or PBEsol+U, an HSE06 relaxation, and the couplings in HSE06 and then in the three other methods, in VASP (180 atoms): 13,536 s on 16 vCPUs (Intel Xeon)."]}